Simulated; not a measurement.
{"formula": "Li2CeNdO2Te2", "space_group": "P4mm", "property": "relaxed structure and formation energy", "method": {"name": "r²SCAN", "program": "our DFT code", "known_error": "On compounds of trivalent lanthanides with 4f in the core in our tests, it missed measured volumes by 1.5% and five formation enthalpies by 0.1 eV per atom on average. Its competing phases and elements may have used any of our builds. Put on one zero, their energies agreed within 0.13 meV per atom in nine of ten, but about one magnetic run in fifty ended in another state."}, "notes": ["A learned potential took the relaxation's first steps, and DFT finished it. No distortion of lower symmetry was looked for, except any that an order of spins or orbitals brings, so the crystal may be unstable against one.", "The values with spin–orbit coupling rest on a further run, with no atom moved and the spins started along c. All the others leave it out. In our tests on six compounds, our DFT code and VASP differed by 0.01 eV per atom on average in the coupling's effect on the formation energy.", "The hull is built from a list of measured and predicted phases of these elements, in the same method. Most of those were relaxed by a learned potential and then loosely by DFT, which in a few left the potential's cell as it was.", "A label such as Te1 counts that element's sites, in the structure's order.", "Our list of phases has no other structure of this formula, so none was compared.", "Nd is calculated as trivalent, with its 4f electrons held in the core, so their moment and levels are left out. Its PAW file is pslibrary's, regenerated with an added f projector that was set by agreement with VASP.", "Its gap is called direct or indirect in the zone of the magnetic cell, which is 4 times as large as the crystal's primitive cell and folds its bands.", "With spin–orbit coupling a gap in r²SCAN is usually too narrow, so it needn't be nearer the real one than the gap without.", "Its values with spin–orbit coupling are our DFT code's without it, plus the changes that VASP finds in r²SCAN, since our DFT code can't add it with our PAW files that hold 4f electrons in the core.", "r²SCAN can choose the wrong magnetic order, or give one to a crystal that really has none.", "The moment on Ce is the spin alone, without the orbital moment, which opposes the spin and is usually larger."], "caution": "Some of these results are doubtful; see the notes after them.", "values": {"formation_energy_eV_per_atom": -2.433, "energy_above_hull_meV_per_atom": 12, "band_gap_eV": 0.87, "gap_is_direct": true, "least_direct_gap_eV": 0.87, "density_g_per_cm3": 5.78, "volume_Å3_per_atom": 21.04, "magnetic_order_without_the_4f_moments_of_Nd": "antiferromagnetic", "kind_of_order_is_decided_in_this_method": false, "net_moment_without_the_4f_moments_of_Nd_μB_per_formula_unit": 0.0, "formation_energy_with_spin_orbit_eV_per_atom": -2.422, "band_gap_with_spin_orbit_eV": 0.73, "dimensions_of_bonding": 3, "is_polar": true, "nearest_neighbours_Å": {"Ce–O": 2.37, "Nd–O": 2.37, "Li–Te": 2.73}, "neighbours": {"Li": "4 Te (2 at 2.73 and 2 at 2.75 Å) [LiTe₄ tetrahedron, angles 99 to 115°]", "Ce": "4 O at 2.37 Å and 4 Te at 3.53 Å [CeO₄Te₄ square antiprism; 1 more Te at 4.15 Å]", "Nd": "4 O at 2.37 Å and 4 Te at 3.51 Å [NdO₄Te₄ square antiprism; 1 more Te at 4.19 Å]", "O": "2 Nd at 2.37 Å and 2 Ce at 2.37 Å", "Te1": "4 Li at 2.75 Å and 4 Nd at 3.51 Å", "Te2": "4 Li at 2.73 Å and 4 Ce at 3.53 Å"}, "shortest_distances_of_other_pairs_Å": {"Li–Li": 2.96, "Ce–Nd": 3.72}, "lowest_mixture_of_other_formulas": [{"formula": "Li2Te", "space_group": "Fm-3m", "share_of_atoms": 0.375, "formation_energy_eV_per_atom": -1.196, "structure_is_from": "the Materials Project"}, {"formula": "Ce2O2Te", "space_group": "I4/mmm", "share_of_atoms": 0.312, "formation_energy_eV_per_atom": -3.214, "structure_is_from": "the Materials Project"}, {"formula": "Nd2O2Te", "space_group": "I4/mmm", "share_of_atoms": 0.312, "formation_energy_eV_per_atom": -3.173, "structure_is_from": "the Materials Project"}], "energy_above_that_mixture_meV_per_atom": 12}, "structure": {"cell": {"a": 4.18, "c": 9.635}, "sites": [["Li", "2c", 0.5, 0, 0], ["Ce", "1a", 0, 0, 0.3831], ["Nd", "1b", 0.5, 0.5, 0.6171], ["O", "2c", 0.5, 0, 0.5002], ["Te", "1a", 0, 0, 0.8144], ["Te", "1b", 0.5, 0.5, 0.1825]], "relaxed_in": "r²SCAN", "before_relaxation": {"source": "a calculated one from the Open Quantum Materials Database", "space_group": "P4mm", "cell": {"a": 4.182, "c": 9.6}, "sites": [["Li", "2c", 0.5, 0, 0], ["Ce", "1a", 0, 0, 0.3811], ["Nd", "1b", 0.5, 0.5, 0.6203], ["O", "2c", 0.5, 0, 0.5044], ["Te", "1a", 0, 0, 0.8183], ["Te", "1b", 0.5, 0.5, 0.1829]]}}, "notes_on_the_results": {"notes": ["Through its 4 Te, Li shares edges with 4 Li, 2 Ce and 2 Nd, and corners with 4 Li (Li–Te–Li 99 to 100°), 4 Ce and 4 Nd. Through its 4 O and 4 Te, Ce shares faces with 4 Ce, edges with 4 Li and 4 Nd, and corners with 8 Li and 4 Ce. Through its 4 O and 4 Te, Nd shares faces with 4 Nd, edges with 4 Li and 4 Ce, and corners with 8 Li and 4 Nd.", "The formation energy is relative to bcc Li, fcc Ce, double hcp Nd, O₂ molecules and trigonal Te.", "Holding 4f in the core leaves false steps in formation energy from one lanthanide to the next. In our tests against measurement, and relative to La₂O₃, the sesquioxides in plain r²SCAN are bound too weakly by 0.4 eV for each Pr, 0.25 for Nd and 0.1 for Sm, and too strongly by up to 0.1 for Tb to Er and 0.2 for Tm. Gd's and Lu's, with 4f in the valence, are 0.15 and 0.2 too weak on that scale. The steps are smaller in alloys. The energy above the hull mostly cancels these steps. r²SCAN leaves the 4f electron of trivalent Ce at the Fermi level, which can make an insulator a metal. A partly filled 4f shell has several states in r²SCAN, and a calculation can end in one that is up to 0.1 eV per atom above the lowest. A frozen 4f shell overstates the lanthanides' contraction. In our r²SCAN tests against measured cells, insulators' volumes were typically 2% too large with Pr or Nd and 1 to 2% too small with Dy to Tm, against 0.5% too large with Y, La or Lu.", "The magnetic order is undecided, since the states that were compared may fill their orbitals differently.", "In VASP's r²SCAN, the gap with spin–orbit coupling is 0.36 eV, against 0.50 eV without it. Spin–orbit coupling changes the gap by at most a third, and on average narrows the direct gaps by under a third of the least one, so the bands are taken not to be inverted by it. Its band edges weren't searched for again with spin–orbit coupling, so its gap with that may be too wide.", "Beside the open 4f shell of trivalent Ce, the gap in r²SCAN usually opens at the 4f levels, and one of this size was typically a third of HSE06's in our tests."]}, "run_times": {"relaxation_and_ground_state": ["The learned potential PET-OMat, first guess at the structure, which DFT may not use (8 atoms): 11 s on 4 vCPUs (AMD EPYC).", "Our DFT code, r²SCAN single point, 12 runs (spin-polarised): from 33 s (8 atoms, 108 k-points, light settings) to 2.1 min (8 atoms, 256 k-points) on 4 vCPUs (Intel Xeon), summing to 12 min.", "Our DFT code, r²SCAN single point, 2 runs (32 atoms, spin-polarised): 2.4 min (48 k-points, light settings) and 13 min (72 k-points) on 16 vCPUs (Intel Xeon).", "Our DFT code, r²SCAN relaxation (8 atoms, 100 k-points, spin-polarised, 8 steps): 3.9 min on 4 vCPUs (Intel Xeon).", "Our DFT code, r²SCAN relaxation (32 atoms, 36 k-points, spin-polarised, 8 steps): 34 min on 16 vCPUs (Intel Xeon).", "Our DFT code, r²SCAN single point (8 atoms, 72 k-points, light settings): 11 s on 4 vCPUs (Intel Xeon).", "Our DFT code, r²SCAN relaxation, with its SCF unconverged (32 atoms, 36 k-points, spin-polarised): 3.6 min on 16 vCPUs (Intel Xeon).", "Our DFT code, r²SCAN single point with band energies, 2 runs (32 atoms, 72 k-points, spin-polarised): 19 min (bands at 15 k-points) and 24 min (bands at 63 k-points) on 16 vCPUs (Intel Xeon)."]}}